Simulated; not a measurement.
{"formula": "AgSbTe2", "space_group": "R-3m", "property": "Mössbauer parameters", "of": {"nucleus": "121Sb"}, "method": {"name": "r²SCAN+rVV10", "program": "dft", "known_error": "In our tests its isomer shifts missed 16 measured ones by 0.5 mm/s on average, and its quadrupole couplings missed 83 measured ones of various elements, three of them Sb's, by 10% in the median."}, "notes": ["The parameters are for atoms at rest. The coupling is eQVzz, for a tabulated quadrupole moment Q of −543 mb (Stone, IAEA, INDC(NDS)-0833, 2021).", "The isomer shift is against InSb, from the density at the nucleus by a straight line that is fitted to measured shifts. In our tests that line put InSb itself at +0.47 mm/s, and not at zero. How well it ranks similar crystals hasn't been tested.", "Spin–orbit coupling is left out, which can move the gradients at and beside Sb and Te. In our tests it moved some heavy elements' by next to nothing, and Bi's in Bi₂Se₃ by over half.", "The remaining notes are on the crystal's structure and ground state.", "r²SCAN+rVV10 puts Cu's and Ag's filled d levels too high, so such a compound's gap is typically 0.6 to 1.1 eV too narrow, and can close."], "values": {"sites": {"Sb": {"isomer_shift_mm_per_s": -5.97, "quadrupole_coupling_mm_per_s": 0.07, "Vzz_1e21_V_per_m2": -0.152, "asymmetry": 0, "Vzz_axis": "along c"}}}, "structure": {"cell": {"a": 4.314, "c": 20.698}, "sites": [["Ag", "3a", 0, 0, 0], ["Sb", "3b", 0, 0, 0.5], ["Te", "6c", 0, 0, 0.2542]], "relaxed_in": "r²SCAN+rVV10", "starting_structure": "a calculated one from the Materials Project"}, "ground_state": {"method": "r²SCAN+rVV10", "program": "dft", "energy_above_hull_meV_per_atom": 11, "magnetic_order": "none"}, "notes_on_the_results": {"notes": ["By Löwdin's projections, Sb's valence shell holds 1.93 s and 2.76 p electrons, of which the p orbital along the axis of Vzz holds 0.91 electrons, and the two across it 0.92 each on average. These counts move charge from anions to cations, so they compare only between sites with like neighbours, and to about 0.03 electron. So small an imbalance says little about the gradient. In a few test crystals an s electron was worth about −19 mm/s of shift, and a p electron +1."]}, "run_times": {"this_property": ["r²SCAN+rVV10 single point with electric field gradients, 2 runs (4 atoms): 6 s (4,000 k-points) and 12 s (8,788 k-points) on 16 vCPUs (AMD EPYC).", "r²SCAN+rVV10 single point (4 atoms, 2,048 k-points): 12 s on 4 vCPUs (AMD EPYC).", "Together these used 5.6 vCPU-minutes."]}}